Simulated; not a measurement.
{"formula": "Ga4AsP3", "space_group": "P-43m", "property": "Seebeck coefficient against doping and temperature", "of": {"carriers": "holes"}, "method": {"name": "Boltzmann equation at a constant relaxation time, on HSE06's bands with spin–orbit coupling, as our own script fitted them to its levels and r²SCAN's", "program": "The DFT code and BoltzTraP2 26.3.1"}, "notes": ["Each mass is that of one parabolic band with as many holes and the same conductivity or Seebeck coefficient.", "While one sign of carrier conducts, the coefficient depends on how the relaxation time changes with energy, and not on its length. The second set of values has scattering in proportion to the density of states, which in doped crystals missed measurements by more, nearly always falling short, and sometimes had the wrong sign.", "Doping only moves the Fermi level in the static crystal's bands, which is crude at 10²¹ per cm³. Phonon drag and polarons are left out, and whether the crystal can be so doped or so heated isn't calculated.", "The remaining notes are on the crystal's structure and ground state.", "The gap in r²SCAN is typically 20 to 30% too narrow, by our tests."], "caution": "Some of these results are doubtful; see the notes after them.", "structure": {"cell": {"a": 5.505}, "sites": [["Ga", "4e", 0.2542, 0.2542, 0.2542], ["As", "1a", 0, 0, 0], ["P", "3c", 0, 0.5, 0.5]], "relaxed_in": "r²SCAN", "starting_structure": "an ordered model of a disordered alloy, made by putting other elements into a structure from the Materials Project or the Crystallography Open Database and relaxing it with the learned potential PET-OMat"}, "values": {"net_doping_per_cm3": [1e+18, 1e+19, 1e+20, 1e+21], "seebeck_coefficient_microvolt_per_K": {"300 K": [471, 279, 125, 42], "600 K": [592, 395, 214, 80], "900 K": [660, 463, 272, 113]}, "seebeck_coefficient_with_scattering_by_density_of_states_microvolt_per_K": {"300 K": [398, 208, 69, 25], "600 K": [509, 313, 142, 48], "900 K": [578, 382, 198, 71]}, "conductivity_over_relaxation_time_1e18_per_ohm_m_s": {"300 K": [0.062, 0.61, 5.8, 58], "600 K": [0.059, 0.59, 5.8, 57], "900 K": [0.058, 0.58, 5.7, 57]}, "undoped_seebeck_coefficient_microvolt_per_K": {"900 K": 28}, "undoped_seebeck_coefficient_with_scattering_by_density_of_states_microvolt_per_K": {"900 K": -604}, "undoped_conductivity_over_relaxation_time_1e18_per_ohm_m_s": {"900 K": 4.3e-05}, "undoped_carriers_of_each_sign_per_cm3": {"900 K": 370000000000000.0}, "fermi_level_below_the_valence_band_top_eV": {"300 K": [-0.07, -0.01, 0.09, 0.32], "600 K": [-0.21, -0.09, 0.05, 0.31], "900 K": [-0.37, -0.19, 0.0, 0.29]}, "conductivity_mass_in_electron_masses": {"300 K": [0.46, 0.46, 0.48, 0.49], "600 K": [0.48, 0.48, 0.49, 0.49], "900 K": [0.49, 0.49, 0.49, 0.5]}, "seebeck_mass_in_electron_masses": {"300 K": [0.84, 0.86, 1.0, 1.4], "600 K": [1.1, 1.1, 1.2, 1.4], "900 K": [1.2, 1.2, 1.3, 1.4]}, "highest_power_factor_over_relaxation_time_1e10_W_per_m_K2_s": {"300 K": 11, "600 K": 38, "900 K": 73}, "doping_at_that_power_factor_per_cm3": {"300 K": 5e+20, "600 K": 6e+20, "900 K": 9e+20}, "seebeck_coefficient_at_that_power_factor_microvolt_per_K": {"300 K": 62, "600 K": 103, "900 K": 118}, "with_a_coefficient_of_at_least_100_microvolt_per_K": {"highest_power_factor_over_relaxation_time_1e10_W_per_m_K2_s": {"300 K": 10}, "doping_at_that_power_factor_per_cm3": {"300 K": 2e+20}, "seebeck_coefficient_at_that_power_factor_microvolt_per_K": {"300 K": 101}}, "gap_of_these_bands_eV": 1.88}, "ground_state": {"method": "r²SCAN", "program": "dft", "energy_above_hull_meV_per_atom": 6, "magnetic_order": "none"}, "notes_on_the_results": {"notes": ["The bands are r²SCAN's, corrected by a fit to HSE06's own levels at 42 k-points. Near the edges the fit misses a point that is left out of it by about 3 meV, on average.", "The bands have a gap of 1.88 eV, against a gap of 1.52 eV in r²SCAN with spin–orbit coupling.", "Within 0.3 eV of their top, the valence bands have maxima at Γ (one valley, shared by 2 bands) and at Γ (one valley, 0.17 eV lower).", "The sums count the calculated bands' states within 1.2 eV of the band edges, with BoltzTraP2's limit on the Fermi function's argument (fd._FD_XMAX) set to 60. For the second set, our script finds the mean squared velocity at each energy in bins of 0.005 meV, on up to eight randomly shifted k-meshes.", "BoltzTraP2 interpolated the bands from 143 k-points that symmetry leaves distinct, and misses further points near the edges by about 2 meV. As a check, the sums were repeated with those further points in the interpolation, with other random shifts. That changes the given tables of Seebeck coefficients and conductivities by 2% or less, with a coefficient's size taken as at least 86 μV/K and at most 500.", "The undoped values hang on the gap, and the coefficient above all on the assumption that electrons and holes have the same relaxation time. At 900 K the two sets disagree even in its sign, so the bands alone don't settle it. At 900 K they hold only for a perfect crystal, since a real one's defects can outnumber so few carriers. At 300 and 600 K so few carriers cross the gap that they aren't given.", "The highest power factor is sought among the dopings of 10¹⁷ to 10²¹ per cm³ that give the coefficient the carriers' own sign, and leave the Fermi level within 0.5 eV of the gap. At 300 K its coefficient is under 100 μV/K in size, so the carriers' own conduction of heat would leave a poor thermoelectric."], "on_the_method": {"known_error": "In our only tests with gaps over 1 eV in r²SCAN, on three oxides and TiCoSb, whose gaps reach 2.2 eV, it fell short of all 14 measured coefficients, typically by a third."}}, "run_times": {"this_property": ["r²SCAN+SOC single point with band energies, 3 runs (8 atoms, 54 k-points): from 17 s (bands at 6 k-points) to 24 s (bands at 19 k-points) on 4 vCPUs (AMD EPYC), summing to 60 s.", "r²SCAN+SOC single point with band energies, 2 runs (8 atoms, 54 k-points): 17 s (bands at 74 k-points) and 20 s (bands at 80 k-points) on 16 vCPUs (AMD EPYC).", "Gaussian-process model of a hybrid's correction to the bands, 3 runs: 1 to 2 s each on 4 vCPUs, summing to 5 s.", "HSE06+SOC single point with band energies, 2 runs (8 atoms, 32 k-points, light settings): 1.9 min (bands at 16 k-points) and 3.4 min (bands at 20 k-points) on 16 vCPUs (AMD EPYC).", "BoltzTraP2, band interpolation and Boltzmann transport, 2 runs (8 atoms, 20 bands): 25 s (143 irreducible k-points) and 30 s (171 irreducible k-points) on 4 vCPUs (AMD EPYC).", "BoltzTraP2, band interpolation and search for valleys (8 atoms, 20 bands, 143 irreducible k-points): 13 s on 4 vCPUs (AMD EPYC).", "Together these used 1.7 vCPU-hours."]}}